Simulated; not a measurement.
{"formula": "MoNi15Zn4", "space_group": "P4/mmm", "property": "relaxed structure and formation energy", "method": {"name": "r²SCAN", "program": "dft", "known_error": "On magnetic metals in our tests, it missed measured formation enthalpies by 0.08 eV per atom and volumes by 2% on average. Its competing phases and elements may have used any of our builds. Put on one zero, their energies agreed within 0.13 meV per atom in nine of ten, but about one magnetic run in fifty ended in another state."}, "notes": ["A learned potential took the relaxation's first steps, and DFT finished it. No distortion of lower symmetry was looked for, except any that an order of spins or orbitals brings, so the crystal may be unstable against one.", "The hull is built from a list of measured and predicted phases of these elements, in the same method. Most of those were relaxed by a learned potential and then loosely by DFT, which in a few left the potential's cell as it was.", "In our tests the cohesive energies of 22 transition metals missed by 0.4 eV per atom on average, and a compound carries its elements' errors in proportion.", "The states at the Fermi level are averaged over about 0.1 eV.", "A label such as Ni1 counts that element's sites, in the structure's order.", "The formation energy is relative to bcc Mo, ferromagnetic fcc Ni and hcp Zn.", "Our list of phases has no other structure of this formula, so none was compared.", "r²SCAN can give a metal moments that are too large, or that the real one lacks, and can choose the wrong order."], "caution": "Some of these results are doubtful; see the notes after them.", "structure": {"cell": {"a": 3.549, "c": 17.656}, "sites": [["Mo", "1a", 0, 0, 0], ["Ni", "1c", 0.5, 0.5, 0], ["Ni", "2e", 0, 0.5, 0.5], ["Ni", "2h", 0.5, 0.5, 0.2012], ["Ni", "2h", 0.5, 0.5, 0.4004], ["Ni", "4i", 0, 0.5, 0.1004], ["Ni", "4i", 0, 0.5, 0.3011], ["Zn", "2g", 0, 0, 0.2027], ["Zn", "2g", 0, 0, 0.4007]], "relaxed_in": "r²SCAN", "before_relaxation": {"source": "a calculated one from the Alexandria database", "space_group": "P4/mmm", "cell": {"a": 3.59, "c": 17.919}, "sites": [["Mo", "1a", 0, 0, 0], ["Ni", "1c", 0.5, 0.5, 0], ["Ni", "2e", 0, 0.5, 0.5], ["Ni", "2h", 0.5, 0.5, 0.2008], ["Ni", "2h", 0.5, 0.5, 0.4007], ["Ni", "4i", 0, 0.5, 0.0997], ["Ni", "4i", 0, 0.5, 0.3011], ["Zn", "2g", 0, 0, 0.2026], ["Zn", "2g", 0, 0, 0.4004]]}}, "values": {"formation_energy_eV_per_atom": -0.105, "energy_above_hull_meV_per_atom": 13, "cohesive_energy_eV_per_atom": 4.17, "band_gap_eV": 0.0, "states_at_fermi_level_per_eV_per_atom": 0.61, "unenhanced_sommerfeld_coefficient_mJ_per_K2_per_mol_of_atoms": 1.44, "density_g_per_cm3": 9.25, "volume_Å3_per_atom": 11.12, "magnetic_order": "antiferromagnetic", "kind_of_order_is_decided_in_this_method": false, "net_moment_μB_per_formula_unit": 0.0, "dimensions_of_bonding": 3, "is_polar": false, "nearest_neighbours_Å": {"Ni–Zn": 2.48, "Ni–Ni": 2.49, "Mo–Ni": 2.51}, "neighbours": {"Mo": "12 Ni at 2.51 Å [cuboctahedron]", "Ni1": "8 Ni at 2.51 Å and 4 Mo at 2.51 Å [cuboctahedron]", "Ni2, Ni3, Ni4 and Ni6": "4 Zn at 2.48 to 2.51 Å and 8 Ni at 2.49 to 2.51 Å [cuboctahedron]", "Ni5": "2 Mo at 2.51 Å, 8 Ni at 2.51 Å and 2 Zn at 2.53 Å [cuboctahedron]", "Zn1 and Zn2": "12 Ni at 2.48 to 2.53 Å [cuboctahedron]"}, "shortest_distances_of_other_pairs_Å": {"Zn–Zn": 3.5, "Mo–Mo": 3.55, "Mo–Zn": 3.58}, "lowest_mixture_of_other_formulas": [{"formula": "MoNi6Zn", "space_group": "P4/mmm", "share_of_atoms": 0.4, "formation_energy_eV_per_atom": -0.106, "structure_is_from": "OQMD"}, {"formula": "NiZn", "space_group": "P4/mmm", "share_of_atoms": 0.3, "formation_energy_eV_per_atom": -0.254, "structure_is_from": "the Materials Project"}, {"formula": "Ni", "share_of_atoms": 0.3}], "energy_above_that_mixture_meV_per_atom": 13}, "notes_on_the_results": {"notes": ["The magnetic order is undecided, since the lowest states are too close to rank with confidence."]}, "run_times": {"relaxation_and_ground_state": ["The learned potential PET-OMat, first guess at the structure, which DFT may not use (20 atoms): 7 s on 4 vCPUs (Intel Xeon).", "r²SCAN single point, 2 runs (20 atoms): 24 s (256 k-points, light settings) and 37 s (50 k-points, spin-polarised) on 4 vCPUs (Intel Xeon).", "r²SCAN single point, 28 runs (spin-polarised): from 14 s (20 atoms, 256 k-points, light settings) to 3.6 min (40 atoms, 128 k-points, light settings) on 16 vCPUs, summing to 33 min.", "r²SCAN relaxation (20 atoms, 256 k-points, spin-polarised, 5 steps): 19 s on 16 vCPUs (AMD EPYC).", "r²SCAN single point, with its SCF unconverged, 6 runs (40 atoms, 128 k-points, spin-polarised, light settings): 5.5 to 21 min each on 16 vCPUs (Intel Xeon), summing to 85 min.", "r²SCAN single point, 8 runs (40 atoms, 128 k-points, spin-polarised, light settings): 23 to 59 min each on 32 vCPUs (Intel Xeon), summing to 4.8 h.", "r²SCAN single point, 8 runs (40 atoms, 128 k-points, spin-polarised, light settings): 3.9 to 15 min each on 16 vCPUs, summing to 73 min.", "r²SCAN single point with band energies (40 atoms, 484 k-points, bands at 92 k-points, spin-polarised): 3.3 min on 16 vCPUs (Intel Xeon).", "Together these used 206 vCPU-hours."]}}